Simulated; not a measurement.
{"formula": "Bi2Ge2O7", "space_group": "C2/m", "property": "phonon spectrum", "method": {"name": "harmonic phonons by finite displacements in r²SCAN", "program": "Our DFT code for the forces and phonopy 4.13 for the interpolation, with our own scripts for the force constants and sums", "known_error": "In our tests of r²SCAN, 11 of 136 crystals with a measured structure had an imaginary mode, and in 7 crystals whose lowest mode was at 20i to 73i cm⁻¹, VASP's lay within 9 cm⁻¹ of it."}, "notes": ["The force constants are from frozen waves at 6 distinct wavevectors, on a superlattice that is at least 9 Å across.", "The LO–TO splitting is from Born charges and ε∞ found by perturbation theory in our DFT code with r²SCAN.", "The optical frequencies at Γ are without the shift of the longitudinal modes.", "The zone's boundary is listed only where a wave doubles the cell.", "The dispersion's lines are in the reciprocal axes of the conventional cell, and run from Γ up to the wave that doubles the primitive cell. A point with * is interpolated, which is least sure for the lowest branches, and can make a real mode imaginary. At ζ = 0 the longitudinal modes have their shift for that direction. On a superlattice under 10 Å across, a low mode with * can be off by half or more, as one was in our test of HfVGe.", "A negative frequency is an imaginary one.", "Wavevectors q are in the reciprocal axes of the conventional cell. After ≡ comes the shortest equivalent one.", "The vibrations are calculated without spin–orbit coupling, which can shift them with such heavy atoms.", "The remaining notes are on the crystal's structure and ground state.", "With spin–orbit coupling a gap in r²SCAN is usually too narrow, so it needn't be nearer the real one than the gap without."], "caution": "Some of these results are doubtful; see the notes after them.", "structure": {"cell": {"a": 7.324, "b": 9.102, "c": 4.935, "beta": 99.45}, "sites": [["Bi", "4g", 0, 0.2992, 0], ["Ge", "4i", 0.2296, 0, 0.4336], ["O", "2c", 0, 0, 0.5], ["O", "4i", 0.3816, 0, 0.7513], ["O", "8j", 0.2614, 0.1588, 0.2494]], "relaxed_in": "r²SCAN", "starting_structure": "a calculated one, made by putting other elements into a structure from the Materials Project or the Crystallography Open Database and relaxing it with the learned potential PET-OMat"}, "values": {"has_imaginary_modes": true, "most_imaginary_frequency_cm-1": -60, "most_imaginary_at": "q = (0, 0, 1/2)", "highest_frequency_cm-1": 945, "optical_frequencies_at_gamma_cm-1": [65, 66, 88, 109, 116, 118, 141, 155, 163, 174, 175, 176, 262, 267, 287, 288, 331, 336, 344, 349, 418, 418, 487, 663, 692, 711, 717, 723, 790, 909], "highest_longitudinal_frequency_at_gamma_cm-1": 945, "frequencies_at_zone_boundary_cm-1": {"q = (0, 0, 1/2)": [-60, 50, 66, 78, 82, 121, 123, 134, 137, 147, 150, 184, 213, 228, 234, 245, 275, 281, 291, 326, 334, 342, 361, 415, 421, 482, 690, 691, 723, 731, 772, 816, 911], "q = (1/2, 1/2, 1/2)": [-38, 53, 67, 67, 90, 103, 108, 115, 134, 144, 150, 162, 186, 222, 236, 238, 272, 292, 308, 335, 342, 345, 364, 400, 432, 454, 681, 697, 713, 748, 757, 782, 915], "q = (1, 0, 0) ≡ (0, 1, 0)": [-32, 27, 54, 82, 91, 95, 119, 124, 157, 162, 164, 164, 204, 237, 250, 262, 265, 276, 281, 303, 336, 337, 346, 415, 478, 481, 681, 694, 704, 726, 786, 803, 914], "q = (1, 0, 1/2) ≡ (0, 1, 1/2)": [-29, 38, 53, 69, 79, 83, 106, 120, 121, 143, 151, 152, 190, 200, 206, 227, 241, 277, 312, 325, 335, 357, 418, 420, 426, 429, 671, 696, 716, 734, 768, 790, 912], "q = (1/2, 1/2, 0)": [-29, 35, 55, 61, 91, 98, 104, 116, 131, 142, 160, 168, 178, 223, 230, 242, 280, 284, 304, 311, 351, 354, 377, 394, 458, 499, 674, 701, 721, 748, 751, 777, 927]}, "dispersion_cm-1": {"(ζ, 0, 0)": {"ζ = 0": [0, 0, 0, 66, 68, 88, 109, 118, 141, 155, 159, 163, 174, 175, 176, 267, 280, 288, 298, 331, 344, 349, 418, 419, 470, 487, 672, 692, 711, 723, 760, 790, 940], "ζ = 1/2*": [-25, 44, 45, 70, 86, 90, 100, 123, 132, 156, 156, 175, 184, 204, 226, 254, 276, 284, 303, 325, 335, 351, 385, 405, 476, 479, 675, 707, 713, 749, 749, 774, 931], "ζ = 1": [-32, 27, 54, 82, 91, 95, 119, 124, 157, 162, 164, 164, 204, 237, 250, 262, 265, 276, 281, 303, 336, 337, 346, 415, 478, 481, 681, 694, 704, 726, 786, 803, 914]}, "(0, ζ, 0)": {"ζ = 0": [0, 0, 0, 65, 66, 91, 109, 116, 118, 144, 155, 163, 173, 176, 218, 262, 267, 287, 288, 331, 336, 344, 418, 419, 429, 507, 663, 692, 711, 717, 790, 801, 909], "ζ = 1/2*": [-21, 29, 51, 66, 78, 95, 107, 127, 134, 145, 152, 165, 187, 226, 237, 260, 267, 281, 290, 307, 331, 341, 378, 413, 451, 505, 672, 689, 715, 720, 791, 799, 912], "ζ = 5/6*": [-34, 30, 55, 78, 90, 94, 117, 125, 153, 158, 162, 165, 201, 237, 252, 264, 268, 268, 287, 302, 329, 345, 348, 414, 469, 490, 679, 692, 707, 725, 787, 803, 914], "ζ = 1": [-32, 27, 54, 82, 91, 95, 119, 124, 157, 162, 164, 164, 204, 237, 250, 262, 265, 276, 281, 303, 336, 337, 346, 415, 478, 481, 681, 694, 704, 726, 786, 803, 914]}, "(0, 0, ζ)": {"ζ = 0": [0, 0, 0, 66, 71, 88, 109, 118, 118, 141, 155, 163, 175, 176, 230, 263, 267, 288, 315, 331, 336, 344, 349, 418, 419, 487, 692, 711, 712, 723, 790, 804, 912], "ζ = 1/4*": [-14, 40, 59, 67, 79, 93, 113, 122, 133, 140, 153, 174, 200, 223, 228, 247, 255, 283, 316, 325, 338, 339, 353, 417, 418, 486, 691, 696, 723, 725, 780, 811, 911], "ζ = 1/2": [-60, 50, 66, 78, 82, 121, 123, 134, 137, 147, 150, 184, 213, 228, 234, 245, 275, 281, 291, 326, 334, 342, 361, 415, 421, 482, 690, 691, 723, 731, 772, 816, 911]}}, "density_of_states": {"bin_width_cm-1": 50, "percent_of_modes": [4, 12, 12, 9, 8, 8, 10, 4, 5, 4, 0, 0, 0, 5, 7, 6, 0, 0, 3], "percent_imaginary": 1.7}, "mean_frequency_cm-1": null, "zero_point_energy_meV_per_atom": null, "vibrational_entropy_J_per_K_mol_atoms": null, "isochoric_heat_capacity_J_per_K_mol_atoms": null}, "ground_state": {"method": "r²SCAN", "program": "our DFT code", "energy_above_hull_meV_per_atom": 48, "magnetic_order": "none"}, "notes_on_the_results": {"notes": ["There are imaginary modes at 5 of the 6 wavevectors that were calculated. The lowest calculated mode is 60i cm⁻¹ at q = (0, 0, 1/2). It has 65% of its kinetic energy on O, 17% on Ge and 17% on Bi. O moves furthest. So the crystal would distort at 0 K, unless zero-point motion prevents it. Heat can make such a structure stable, which harmonic phonons can't show.", "The sums over the modes don't count as values, since they need every mode to be real. With every imaginary mode, which is 1.7% of all, taken as a real one of the same size, the sums over the zone give a mean frequency of 332 cm⁻¹, a zero-point energy of 61.7 meV per atom, and at 298 K an entropy of 25.2 and a heat capacity of 19.5 J/(K·mol of atoms). The lowest gap in the spectrum runs from 508 to 663 cm⁻¹.", "The remaining notes are on the crystal's structure and ground state.", "Learned potentials relaxed some other structures of this formula and put them higher, and DFT didn't calculate them, so one may still be lower.", "Without spin–orbit coupling, a wide gap in r²SCAN of an oxide of Bi is typically within about 10% of the measured edge of absorption."]}, "run_times": {"this_property": ["Our DFT code, r²SCAN single point, 23 runs (11 atoms, 96 k-points): 11 to 24 s each on 4 vCPUs (AMD EPYC), summing to 7.3 min.", "Our DFT code, r²SCAN single point, 67 runs (22 atoms, 48 k-points): 8 to 19 s each on 16 vCPUs (AMD EPYC), summing to 14 min.", "Our DFT code, r²SCAN DFPT permittivity and Born charges with their ground state (11 atoms, 96 k-points, further k-points of its own for the field's response): 16 s on 16 vCPUs (AMD EPYC).", "phonopy, phonon spectrum and thermal properties from given force constants (11 atoms): 8 s on 4 vCPUs (Intel Xeon).", "phonopy, phonon density of states from given force constants (11 atoms): 4 s on 4 vCPUs (Intel Xeon).", "phonopy, phonon dispersion from given force constants (11 atoms): 1 s on 4 vCPUs (Intel Xeon).", "Together these used 4.3 vCPU-hours."]}}